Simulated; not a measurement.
{"formula": "Ba2Ta2S7", "space_group": "C2/m", "property": "orbital make-up of the electronic states", "method": {"name": "r²SCAN+rVV10, with Löwdin's projections of the states", "program": "our DFT code", "known_error": "In our tests on 61 crystals, our DFT code and VASP agreed within 0.05 eV on a centre and 1 point on a share nine times in ten, but another choice of orbitals often changes a share by 10 to 60% of itself, and typically moves a centre by 0.1 eV, or by 0.3 for an early metal's d and 0.7 for a metal's p."}, "notes": ["Our DFT code projects the states on free atoms' orbitals, made orthogonal by Löwdin's method, and our own script averages over energy, so counts and shares are approximate.", "A shell's centre is the mean energy of the middle 80% of its filled states, over all its element's atoms, and its marks are the means around their 10% and 90% points. Its count includes its share of the bonds, so a formally empty shell has one too.", "Energies are from the valence-band top, and states are counted down to −17 eV. A shell may have gaps between its marks, so its centre is a mean and needn't be a level. Weight in a distant band can pull a mark far out, and the centre too.", "The shares of the highest filled and the lowest empty state are means over any states that are degenerate with them. Those within 0.3 eV can differ, since a flatter band nearby can outweigh that state.", "The rest of the states lies in shells that aren't named, such as most elements' outer s, or in no orbital, as between the atoms. Most metals' empty p shells aren't projected on, so their neighbours' counts and shares take in part of that weight.", "The empty d shell of Ba is projected on for the shares, and not for the counts.", "The d shell of Ba is wide enough to take in part of the neighbours' states, so its weight in the filled states can be too high.", "These states are calculated without spin–orbit coupling, which would split Ba 5p and Ta 5d.", "The remaining notes are on the crystal's structure and ground state.", "The gap in r²SCAN+rVV10 is typically 20 to 30% too narrow, by our tests."], "structure": {"cell": {"a": 9.926, "b": 11.473, "c": 6.302, "beta": 100}, "sites": [["Ba", "4g", 0, 0.2756, 0], ["Ta", "4i", 0.2277, 0, 0.4418], ["S", "2c", 0, 0, 0.5], ["S", "4i", 0.3703, 0, 0.7576], ["S", "8j", 0.2348, 0.3398, 0.7443]], "relaxed_in": "r²SCAN+rVV10", "starting_structure": "a calculated one from the Alexandria database"}, "values": {"filled_shells": {"Ba 5p": {"electrons_per_atom": 6.0, "centre_eV": -12.13, "lower_mark_eV": -12.7, "upper_mark_eV": -10.9}, "Ta 5d": {"electrons_per_atom": 3.6, "centre_eV": null, "lower_mark_eV": null, "upper_mark_eV": -1.5}, "S 3p": {"electrons_per_atom": 4.8, "centre_eV": -1.8, "lower_mark_eV": -3.3, "upper_mark_eV": -0.4}}, "shares_within_0.3_eV_of_the_valence_band_top_percent": {"S 3p": 93, "Ba 5d": 4, "Ta 5d": 2, "the rest": 2}, "shares_within_0.3_eV_of_the_conduction_band_bottom_percent": {"Ta 5d": 61, "S 3p": 20, "Ba 5d": 10, "the rest": 9}, "shares_of_the_highest_filled_state_percent": {"S 3p": 96, "Ba 5d": 2, "Ta 5d": 1, "the rest": 2}, "shares_of_the_lowest_empty_state_percent": {"Ta 5d": 65, "Ba 5d": 14, "S 3p": 14, "the rest": 6}}, "ground_state": {"method": "r²SCAN+rVV10", "program": "our DFT code", "energy_above_hull_meV_per_atom": 178, "magnetic_order": "none"}, "notes_on_the_results": {"notes": ["Part of Ta 5d lies far down, among the s bands, which pull its lower mark down to −8.8 eV, and can pull its centre too, which comes out at −2.83 eV, so neither is given as a value.", "The highest energy at which Ba 5p holds most of the states is −12.04 eV, and the next band begins 0.20 eV above that."]}, "run_times": {"this_property": ["Our DFT code, r²SCAN+rVV10 single point with density of states, 2 runs (11 atoms, 4×4×4 k-mesh, 576-point k-mesh for the density of states): 32 to 35 s each on 16 vCPUs (AMD EPYC).", "Of these, the runs added for the analysis of the shells (methods run: r²SCAN+rVV10) used 9.3 vCPU-minutes.", "Of these, the runs added for the analysis of the band edges (methods run: r²SCAN+rVV10) used 8.5 vCPU-minutes.", "A calculation may also rest on runs that weren't added for it."]}}